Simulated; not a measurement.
{"step": "TaI4* → TaI3* + I*", "face": "Al₃Ta(110)", "about": "Part of a network of reactions for the thermal atomic layer deposition of Al3Ta on itself. The slab was cut from the crystal at rev-vdW-DF2's lattice (a = 3.846, c = 8.550 Å), and is 8.1 Å thick, with its lowest 57% of atoms held and Al outermost. In rev-vdW-DF2 it had the lowest surface energy of 23 endings of 9 low-index faces that aren't polar, each in its smallest cell, at chemical potentials midway between those of the film's equilibria with its two neighbouring solids. In rev-vdW-DF2's tests of this slab with Cl, CO and an adatom, a finer k-mesh than the energies' moved an energy of adsorption by up to 0.01 eV (0.7%), a wider cell (where the site was the same) by 0.01 eV (0.6%), and more held layers by 0.04 eV (2.3%), where the percentages are of those energies' mean size.", "method": "Plane-wave PAW DFT in our DFT code. rev-vdW-DF2 made the structures and vibrations, from starts that learned potentials proposed, and r²SCAN+rVV10, optB88-vdW and RPBE are single points on those structures. optB88-vdW is close kin to rev-vdW-DF2, so their agreement shows little, and RPBE has no dispersion, so it binds large fragments too weakly. A star marks what is adsorbed. Each fragment is alone in its cell on a clean face, where a film that grows is crowded and rough. Energies are electronic, with no zero-point energy unless they say so. The slab is Al66Ta18, with its lowest 48 atoms held, in a cell of 1.40 nm² by 25 Å, with a dipole correction. Its k-mesh is 2×2 shifted for structures and 3×3 for energies, which are extrapolated from a Gaussian smearing of 0.2 eV. Each energy had a search for lower electronic states. rev-vdW-DF2's also tested for a magnet, and the other methods have spin only where it found one. Wavenumbers are with the slab held still, so by the reduced mass the stretch of a bond to one of its atoms is too low, by up to about half where that atom is much the lighter. Reactants and products are each at their lowest found, and apart, from runs that aren't among those timed here. Atoms count as bonded within 1.22 times the sum of their covalent radii plus 0.1 Å, and hollows of different stacking aren't told apart.", "search": "The learned potential PET-MAD began 18 scans and 40 guesses with the bonds half made, and refined the lowest, which it also tried at 24 other places. Another learned potential climbed from 32 copies of the lowest tops. DFT tried 2 of the lowest paths, and a lower one may exist. Moves between sites and conformers are taken to be faster than the step. One calculator jumped between all these structures, which is the likely cause of any warning on its trajectory's energy.", "known_errors": ["Against 15 barriers of small molecules on Ru, Rh, Ir and NiAl, derived from measurements (three are those of functionals that match molecular beams, one of them RPBE), the mean absolute error was 0.41 eV (46% of the mean size) in rev-vdW-DF2, 0.50 (55%) in r²SCAN+rVV10, 0.35 (39%) in optB88-vdW and 0.16 (18%) in RPBE. On average rev-vdW-DF2 put the 7 from the gas 0.56 eV (77%) too low, the 5 splittings on the surface 0.29 eV (31%) too low and the 3 recombinations 0.28 eV (22%) too high. In rev-vdW-DF2, 29 differences between them of over 0.2 eV (0.87 on average) were 58% off, and 86% had the right sign. So rev-vdW-DF2 missed our pass mark (0.2 eV and 25%, with differences under 50% off and 85% right in sign). RPBE met it. Trends between faces are barely tested. No measured case had a halogen, a precursor or a large ligand, or was on Mo or a silicide.", "In all 26 whole reactions that were checked against tabulated enthalpies (of metal halides, carbonyls and RuO₄), all four methods put the way from the gaseous precursor to the film too far uphill, by a mean 1.6 to 1.9 eV a molecule (47% to 57% of the mean size). Their spread doesn't show this error, and how it's shared among the steps is unknown.", "A random 162 steps were searched again on PET-MAD alone, about three times as hard and from another seed. In rev-vdW-DF2 its top was over 0.1 eV lower (about 14% of a typical barrier) in 24, and that much higher in 11. Only 10 of the lower ones were converged saddles that lead to the products, and those were at most 0.5 eV lower.", "As a test of the program alone, VASP made r²SCAN+rVV10 single points on the same structures for 1099 steps of smaller fragments without spin. Its barriers differed from our DFT code's by a mean 0.004 eV (0.6% of their mean size), and by at most 0.03."], "outcome": "The top is a saddle that was converged on DFT's forces, with a negative curvature along its mode. DFT relaxations from its two sides gave the structures before and after it. Those could stop at 0.05 eV/Å, so either may be a shelf and no true minimum.", "top_above_the_reactants_eV": {"rev-vdW-DF2": 0.15, "r²SCAN+rVV10": 0.12, "optB88-vdW": 0.13, "RPBE": 0.1, "range": "0.05 eV, 40% of their mean size (0.03 eV without RPBE)"}, "reaction_energy_eV": {"rev-vdW-DF2": -0.43, "r²SCAN+rVV10": -0.38, "optB88-vdW": -0.46, "RPBE": -0.6, "range": "0.22 eV, 47% of their mean size (0.08 eV without RPBE)", "signs": "agree"}, "rates": {"about": "By transition-state theory, at kT/h over the highest in free energy of the top and the two sides, with no tunnelling, diffusion or count of equivalent paths. Where two fragments meet, a constant is per site, and is to be multiplied by both coverages. The adsorbate's atoms vibrate harmonically on a rigid slab, with imaginary modes and those under 50 cm⁻¹ raised to that, which understates the entropy of what is loosely bound.", "°C": [200, 300, 400], "forward": {"rev-vdW-DF2_zero_point_change_to_the_top_eV": -0.01, "rev-vdW-DF2_prefactor_over_the_top_at_300_°C_per_s": "2.5e+12", "log10_rate_constant_per_s": {"rev-vdW-DF2": [10.9, 11.1, 11.3], "r²SCAN+rVV10": [11.2, 11.4, 11.6], "optB88-vdW": [11.1, 11.3, 11.5], "RPBE": [11.4, 11.6, 11.7], "range": [0.5, 0.5, 0.4], "range_without_RPBE": [0.3, 0.3, 0.3]}}, "backward": {"rev-vdW-DF2_zero_point_change_to_the_top_eV": 0.0, "rev-vdW-DF2_prefactor_over_the_top_at_300_°C_per_s": "7.5e+11", "log10_rate_constant_per_s": {"rev-vdW-DF2": [5.7, 6.8, 7.6], "r²SCAN+rVV10": [6.6, 7.5, 8.2], "optB88-vdW": [5.7, 6.8, 7.5], "RPBE": [4.5, 5.8, 6.7], "range": [2.1, 1.7, 1.5], "range_without_RPBE": [0.9, 0.7, 0.7]}}}, "in_rev-vdW-DF2": {"apart": {"TaI4*": "Ta to 4 Al and 1 Ta; I to 2 Al (×2); I to 1 Al (×2)", "TaI3*": "Ta to 4 Al and 1 Ta; I to 2 Al; I to 1 Al (×2)", "I*": "I to 2 Al"}, "along_the_path": {"before": {"eV_against_the_top_on_the_structures_mesh": -0.16, "parting_Ta1–I2_Å": 2.89, "bonded": "Ta to 4 Al and 1 Ta; I to 1 Al (×3); I to 2 Al"}, "top": {"eV_against_the_top_on_the_structures_mesh": 0.0, "parting_Ta1–I2_Å": 3.54, "bonded": "Ta to 4 Al and 1 Ta; I to 2 Al (×2); I to 1 Al (×2)"}, "after": {"eV_against_the_top_on_the_structures_mesh": -0.25, "parting_Ta1–I2_Å": 4.67, "bonded": "Ta to 5 Al and 1 Ta; I to 2 Al; I to 1 Al (×3)"}}, "at_the_top": {"bonds_to_the_slab_Å": {"Ta1–Ta(s)": [2.67], "Ta1–Al(s)": [2.72, 2.95, 2.97, 3.13], "I2–Al(s)": [2.8, 2.93], "I3–Al(s)": [2.83], "I4–Al(s)": [2.75], "I5–Al(s)": [3.01, 3.09]}, "own_bonds_Å": {"Ta1–I3": 2.85, "Ta1–I4": 2.95, "Ta1–I5": 2.89}, "bader_charge_e": -1.88, "bader_charges_e": {"Ta1": 0.45, "I2": -0.65, "I3": -0.56, "I4": -0.6, "I5": -0.53}, "work_function_eV": {"clean": 4.01, "with_it": 4.46}, "d_band_centre_of_the_bonded_atoms_when_clean_eV": 0.47, "largest_move_of_a_slab_atom_Å": 0.19, "wavenumbers_cm-1": "45i 23 27 40 59 62 64 69 76 84 96 103 117 138 148", "structure_Å": "Ta1 0.00 0.00 1.43; I2 2.88 1.74 2.52; I3 1.51 -1.89 2.93; I4 -0.92 2.40 2.88; I5 -2.49 -0.93 2.56; Ta(s) 0.31 0.16 -1.22; Al(s) 1.70 -2.04 0.11; Al(s) -1.12 2.40 0.13; Al(s) -1.05 -2.12 0.09; Al(s) 1.65 2.29 0.07; Al(s) 4.39 2.27 0.05; Al(s) -3.79 -1.98 0.06"}}, "run_times": ["a search for a fragment's poses with the learned potential PET-MAD (89 atoms): 1,140 s on 16 vCPUs (Intel Xeon).", "a search for a step's saddles with the learned potential PET-MAD (89 atoms): 386 s on 16 vCPUs (AMD EPYC).", "rev-vdW-DF2 search for a saddle and its ends in our DFT code, with the learned potential PET-MAD choosing the steps (89 atoms): 449 s on 16 vCPUs (AMD EPYC).", "rev-vdW-DF2 relaxation of a slab in our DFT code (84 atoms): 35 s on 16 vCPUs (AMD EPYC).", "rev-vdW-DF2 single point on a slab in our DFT code, with a search for lower electronic states, 3 runs (84 to 89 atoms): 18 to 371 s each on 16 vCPUs (AMD EPYC, Intel Xeon).", "r²SCAN+rVV10 single point on a slab in our DFT code, with a search for lower electronic states, 2 runs (84 to 89 atoms): 126 to 143 s each on 16 vCPUs (AMD EPYC).", "optB88-vdW single point on a slab in our DFT code, with a search for lower electronic states, 2 runs (84 to 89 atoms): 29 to 118 s each on 16 vCPUs (AMD EPYC, Intel Xeon).", "RPBE single point on a slab in our DFT code, with a search for lower electronic states, 2 runs (84 to 89 atoms): 28 to 58 s each on 16 vCPUs (AMD EPYC, Intel Xeon).", "searches for saddles and their ends with a learned potential, and not DFT (89 atoms): 19 s on one shared H100.", "rev-vdW-DF2 force constants of an adsorbate by finite differences in our DFT code (89 atoms): 1,049 s on 16 vCPUs (Intel Xeon)."]}